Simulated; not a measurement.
{"series": "A free film of non-polar orthorhombic (Pbcn) ZrO2 with (010) faces, 6 layers of cations thick, at its crystal's own lattice, with both faces ended alike", "what_changes": "the ending", "about": "These values are gathered from the members' own records, and the series may have further members that aren't given here. A pair of members is compared in the methods that have both. The methods disagree on it if two put it in opposite orders, each by more than any stated margin, and it's otherwise too close to tell if one is within that margin. Signs are counted likewise. A percentage is null where the mean size is within the margin. Agreement between methods doesn't show that they're right.", "quantities": [{"quantity": "the mean surface energy of its two faces, against free H2O at 0 K, in J/m²", "methods_and_checks": ["Single points, in VASP unless another code is named, on r²SCAN+rVV10 structures that the learned potential PET-MAD searched, at 0 K with static nuclei. One-shot HSE06 is HSE06's energy and levels on r²SCAN+rVV10's orbitals, without self-consistency. r²SCAN+rVV10's adsorption energies of water, with no vibrations, against 10 heats measured on oxides' powders: 39% off on average (our mark is 25%), and 10 are too large in size; the changes between them are 59% off (mark 50%), and 26 of 33 go the right way. This missed our marks. r²SCAN+rVV10's adsorption energies of water and ammonia, with no vibrations, against 6 from thermal desorption off single faces of TiO2 and MgO: 24% off on average (our mark is 25%), and 5 are too large in size; the changes between them are 40% off (mark 50%), and 6 of 6 go the right way. This met our marks. r²SCAN+rVV10's surface energies with water, against 7 measured on powders: 62% off on average (our mark is 25%), and 0 are too large in size; the changes between them are 92% off (mark 50%), and 13 of 17 go the right way. This missed our marks. A search with twice the effort, from another seed, found a lower form, by over 0.02 J/m², in 3 of 34 films with an ending or moved ions that keep their phase. The largest gain was 0.09 J/m², or 8% of their mean surface energy. The records give the forms so found, but a film with no such start may have missed as much."], "members": [{"member": "1 × (H2O taken up) on each face", "note": "A film that we count as having left this phase is 0.61 J/m² lower in r²SCAN+rVV10. ZrO2's free Pbcn crystal isn't quite a minimum in r²SCAN+rVV10. Any faces with which it leaves its phase are passed over, so its faces needn't be those that it has at other thicknesses.", "r²SCAN+rVV10": 0.739, "r²SCAN": 0.58, "PBEsol": 0.534, "LDA": 0.569, "one-shot HSE06": 0.512, "HSE06": 0.509}, {"member": "2 × (H2O taken up) on each face", "note": "A film that we count as having left this phase is 0.47 J/m² lower in r²SCAN+rVV10. ZrO2's free Pbcn crystal isn't quite a minimum in r²SCAN+rVV10. Any faces with which it leaves its phase are passed over, so its faces needn't be those that it has at other thicknesses.", "r²SCAN+rVV10": -0.034, "r²SCAN": -0.078, "PBEsol": -0.142, "LDA": -0.394, "one-shot HSE06": 0.015, "HSE06": 0.01}], "agreement": {"margin": 0.02, "all methods": {"on_each_member's_sign": {"agree": 1, "disagree": 0, "too_close_to_tell": 1}, "on_each_pair's_order": {"agree": 1, "disagree": 0}}, "r²SCAN against r²SCAN+rVV10": {"on_each_member's_sign": {"agree": 2, "disagree": 0}, "on_each_pair's_order": {"agree": 1, "disagree": 0}, "mean_difference": -0.102, "mean_absolute_difference_as_percent_of_the_mean_size": 26.3, "mean_absolute_difference_in_changes_between_members_as_percent_of_their_mean_size": 14.9}, "PBEsol against r²SCAN+rVV10": {"on_each_member's_sign": {"agree": 2, "disagree": 0}, "on_each_pair's_order": {"agree": 1, "disagree": 0}, "mean_difference": -0.156, "mean_absolute_difference_as_percent_of_the_mean_size": 40.5, "mean_absolute_difference_in_changes_between_members_as_percent_of_their_mean_size": 12.5}, "LDA against r²SCAN+rVV10": {"on_each_member's_sign": {"agree": 2, "disagree": 0}, "on_each_pair's_order": {"agree": 1, "disagree": 0}, "mean_difference": -0.265, "mean_absolute_difference_as_percent_of_the_mean_size": 68.6, "mean_absolute_difference_in_changes_between_members_as_percent_of_their_mean_size": 24.6}, "one-shot HSE06 against r²SCAN+rVV10": {"on_each_member's_sign": {"agree": 1, "disagree": 0, "too_close_to_tell": 1}, "on_each_pair's_order": {"agree": 1, "disagree": 0}, "mean_difference": -0.089, "mean_absolute_difference_as_percent_of_the_mean_size": 35.7, "mean_absolute_difference_in_changes_between_members_as_percent_of_their_mean_size": 35.7}, "HSE06 against r²SCAN+rVV10": {"on_each_member's_sign": {"agree": 1, "disagree": 0, "too_close_to_tell": 1}, "on_each_pair's_order": {"agree": 1, "disagree": 0}, "mean_difference": -0.093, "mean_absolute_difference_as_percent_of_the_mean_size": 35.4, "mean_absolute_difference_in_changes_between_members_as_percent_of_their_mean_size": 35.4}}}, {"quantity": "the film's energy over the compound's usual crystal, against free H2O at 0 K, in meV per cation", "methods_and_checks": ["Single points, in VASP unless another code is named, on r²SCAN+rVV10 structures that the learned potential PET-MAD searched, at 0 K with static nuclei. One-shot HSE06 is HSE06's energy and levels on r²SCAN+rVV10's orbitals, without self-consistency. r²SCAN+rVV10's adsorption energies of water, with no vibrations, against 10 heats measured on oxides' powders: 39% off on average (our mark is 25%), and 10 are too large in size; the changes between them are 59% off (mark 50%), and 26 of 33 go the right way. This missed our marks. r²SCAN+rVV10's adsorption energies of water and ammonia, with no vibrations, against 6 from thermal desorption off single faces of TiO2 and MgO: 24% off on average (our mark is 25%), and 5 are too large in size; the changes between them are 40% off (mark 50%), and 6 of 6 go the right way. This met our marks. r²SCAN+rVV10's surface energies with water, against 7 measured on powders: 62% off on average (our mark is 25%), and 0 are too large in size; the changes between them are 92% off (mark 50%), and 13 of 17 go the right way. This missed our marks. A search with twice the effort, from another seed, found a lower form, by over 0.02 J/m², in 3 of 34 films with an ending or moved ions that keep their phase. The largest gain was 0.09 J/m², or 8% of their mean surface energy. The records give the forms so found, but a film with no such start may have missed as much."], "members": [{"member": "1 × (H2O taken up) on each face", "note": "A film that we count as having left this phase is 0.61 J/m² lower in r²SCAN+rVV10. ZrO2's free Pbcn crystal isn't quite a minimum in r²SCAN+rVV10. Any faces with which it leaves its phase are passed over, so its faces needn't be those that it has at other thicknesses.", "r²SCAN+rVV10": 342.9, "r²SCAN": 283.1, "PBEsol": 304.2, "LDA": 352.4, "one-shot HSE06": 247.3, "HSE06": 250.0}, {"member": "2 × (H2O taken up) on each face", "note": "A film that we count as having left this phase is 0.47 J/m² lower in r²SCAN+rVV10. ZrO2's free Pbcn crystal isn't quite a minimum in r²SCAN+rVV10. Any faces with which it leaves its phase are passed over, so its faces needn't be those that it has at other thicknesses.", "r²SCAN+rVV10": 133.2, "r²SCAN": 104.7, "PBEsol": 121.0, "LDA": 91.3, "one-shot HSE06": 112.5, "HSE06": 114.7}], "agreement": {"margin": 3.0, "all methods": {"on_each_member's_sign": {"agree": 2, "disagree": 0}, "on_each_pair's_order": {"agree": 1, "disagree": 0}}, "r²SCAN against r²SCAN+rVV10": {"on_each_member's_sign": {"agree": 2, "disagree": 0}, "on_each_pair's_order": {"agree": 1, "disagree": 0}, "mean_difference": -44.1, "mean_absolute_difference_as_percent_of_the_mean_size": 18.5, "mean_absolute_difference_in_changes_between_members_as_percent_of_their_mean_size": 14.9}, "PBEsol against r²SCAN+rVV10": {"on_each_member's_sign": {"agree": 2, "disagree": 0}, "on_each_pair's_order": {"agree": 1, "disagree": 0}, "mean_difference": -25.4, "mean_absolute_difference_as_percent_of_the_mean_size": 10.7, "mean_absolute_difference_in_changes_between_members_as_percent_of_their_mean_size": 12.6}, "LDA against r²SCAN+rVV10": {"on_each_member's_sign": {"agree": 2, "disagree": 0}, "on_each_pair's_order": {"agree": 1, "disagree": 0}, "mean_difference": -16.2, "mean_absolute_difference_as_percent_of_the_mean_size": 10.8, "mean_absolute_difference_in_changes_between_members_as_percent_of_their_mean_size": 24.5}, "one-shot HSE06 against r²SCAN+rVV10": {"on_each_member's_sign": {"agree": 2, "disagree": 0}, "on_each_pair's_order": {"agree": 1, "disagree": 0}, "mean_difference": -58.1, "mean_absolute_difference_as_percent_of_the_mean_size": 24.4, "mean_absolute_difference_in_changes_between_members_as_percent_of_their_mean_size": 35.7}, "HSE06 against r²SCAN+rVV10": {"on_each_member's_sign": {"agree": 2, "disagree": 0}, "on_each_pair's_order": {"agree": 1, "disagree": 0}, "mean_difference": -55.7, "mean_absolute_difference_as_percent_of_the_mean_size": 23.4, "mean_absolute_difference_in_changes_between_members_as_percent_of_their_mean_size": 35.5}}}, {"quantity": "the film's gap, in eV", "methods_and_checks": ["Single points, in VASP unless another code is named, on r²SCAN+rVV10 structures that the learned potential PET-MAD searched, at 0 K with static nuclei. One-shot HSE06 is HSE06's energy and levels on r²SCAN+rVV10's orbitals, without self-consistency. The crystals' ionisation energies in HSE06, one-shot or self-consistent, against 9 from photoemission on oxides and GaN: 7% off on average (our mark is 10%), and 3 are too large in size; the changes between them are 71% off (mark 50%), and 24 of 27 go the right way. This missed our marks. A search with twice the effort, from another seed, found a lower form, by over 0.02 J/m², in 3 of 34 films with an ending or moved ions that keep their phase. The largest gain was 0.09 J/m², or 8% of their mean surface energy. The records give the forms so found, but a film with no such start may have missed as much. With hydrogen on the faces, the levels depend on which of several nearly tied arrangements is lowest. In 33 of our first 94 watered films with several forms, those within 0.1 eV of each other differed by over 0.5 eV in the vacuum's step, and by up to 1.9 eV, or 30% of an ionisation energy. One-shot gaps are wider than self-consistent ones by 10% in TiO2, 32% in CeO2, and within 5% of them in our other compounds that had both."], "members": [{"member": "1 × (H2O taken up) on each face", "note": "A film that we count as having left this phase is 0.61 J/m² lower in r²SCAN+rVV10. ZrO2's free Pbcn crystal isn't quite a minimum in r²SCAN+rVV10. Any faces with which it leaves its phase are passed over, so its faces needn't be those that it has at other thicknesses.", "r²SCAN+rVV10": 4.81, "one-shot HSE06": 6.1, "HSE06": 5.96}, {"member": "2 × (H2O taken up) on each face", "note": "A film that we count as having left this phase is 0.47 J/m² lower in r²SCAN+rVV10. ZrO2's free Pbcn crystal isn't quite a minimum in r²SCAN+rVV10. Any faces with which it leaves its phase are passed over, so its faces needn't be those that it has at other thicknesses.", "r²SCAN+rVV10": 4.91, "one-shot HSE06": 6.14, "HSE06": 6.05}], "agreement": {"margin": 0.05, "all methods": {"on_each_member's_sign": {"agree": 2, "disagree": 0}, "on_each_pair's_order": {"agree": 0, "disagree": 0, "too_close_to_tell": 1}}, "one-shot HSE06 against r²SCAN+rVV10": {"on_each_member's_sign": {"agree": 2, "disagree": 0}, "on_each_pair's_order": {"agree": 0, "disagree": 0, "too_close_to_tell": 1}, "mean_difference": 1.26, "mean_absolute_difference_as_percent_of_the_mean_size": 25.9, "mean_absolute_difference_in_changes_between_members_as_percent_of_their_mean_size": 60.0}, "HSE06 against r²SCAN+rVV10": {"on_each_member's_sign": {"agree": 2, "disagree": 0}, "on_each_pair's_order": {"agree": 1, "disagree": 0}, "mean_difference": 1.15, "mean_absolute_difference_as_percent_of_the_mean_size": 23.6, "mean_absolute_difference_in_changes_between_members_as_percent_of_their_mean_size": 10.0}}}, {"quantity": "the crystal's ionisation energy through the film's faces, as their mean, in eV", "methods_and_checks": ["Single points, in VASP unless another code is named, on r²SCAN+rVV10 structures that the learned potential PET-MAD searched, at 0 K with static nuclei. One-shot HSE06 is HSE06's energy and levels on r²SCAN+rVV10's orbitals, without self-consistency. The crystals' ionisation energies in HSE06, one-shot or self-consistent, against 9 from photoemission on oxides and GaN: 7% off on average (our mark is 10%), and 3 are too large in size; the changes between them are 71% off (mark 50%), and 24 of 27 go the right way. This missed our marks. A search with twice the effort, from another seed, found a lower form, by over 0.02 J/m², in 3 of 34 films with an ending or moved ions that keep their phase. The largest gain was 0.09 J/m², or 8% of their mean surface energy. The records give the forms so found, but a film with no such start may have missed as much. With hydrogen on the faces, the levels depend on which of several nearly tied arrangements is lowest. In 33 of our first 94 watered films with several forms, those within 0.1 eV of each other differed by over 0.5 eV in the vacuum's step, and by up to 1.9 eV, or 30% of an ionisation energy. One-shot gaps are wider than self-consistent ones by 10% in TiO2, 32% in CeO2, and within 5% of them in our other compounds that had both."], "members": [{"member": "1 × (H2O taken up) on each face", "note": "A film that we count as having left this phase is 0.61 J/m² lower in r²SCAN+rVV10. ZrO2's free Pbcn crystal isn't quite a minimum in r²SCAN+rVV10. Any faces with which it leaves its phase are passed over, so its faces needn't be those that it has at other thicknesses.", "r²SCAN+rVV10": 7.54, "one-shot HSE06": 8.29, "HSE06": 8.36}, {"member": "2 × (H2O taken up) on each face", "note": "A film that we count as having left this phase is 0.47 J/m² lower in r²SCAN+rVV10. ZrO2's free Pbcn crystal isn't quite a minimum in r²SCAN+rVV10. Any faces with which it leaves its phase are passed over, so its faces needn't be those that it has at other thicknesses.", "r²SCAN+rVV10": 6.29, "one-shot HSE06": 7.04, "HSE06": 7.04}], "agreement": {"margin": 0.05, "all methods": {"on_each_member's_sign": {"agree": 2, "disagree": 0}, "on_each_pair's_order": {"agree": 1, "disagree": 0}}, "one-shot HSE06 against r²SCAN+rVV10": {"on_each_member's_sign": {"agree": 2, "disagree": 0}, "on_each_pair's_order": {"agree": 1, "disagree": 0}, "mean_difference": 0.75, "mean_absolute_difference_as_percent_of_the_mean_size": 10.8, "mean_absolute_difference_in_changes_between_members_as_percent_of_their_mean_size": 0.0}, "HSE06 against r²SCAN+rVV10": {"on_each_member's_sign": {"agree": 2, "disagree": 0}, "on_each_pair's_order": {"agree": 1, "disagree": 0}, "mean_difference": 0.785, "mean_absolute_difference_as_percent_of_the_mean_size": 11.4, "mean_absolute_difference_in_changes_between_members_as_percent_of_their_mean_size": 5.6}}}, {"quantity": "the mean surface stress, in N/m", "methods_and_checks": ["Single points, in VASP unless another code is named, on r²SCAN+rVV10 structures that the learned potential PET-MAD searched, at 0 K with static nuclei. One-shot HSE06 is HSE06's energy and levels on r²SCAN+rVV10's orbitals, without self-consistency. It hasn't been checked against measurements. A search with twice the effort, from another seed, found a lower form, by over 0.02 J/m², in 3 of 34 films with an ending or moved ions that keep their phase. The largest gain was 0.09 J/m², or 8% of their mean surface energy. The records give the forms so found, but a film with no such start may have missed as much."], "members": [{"member": "1 × (H2O taken up) on each face", "note": "A film that we count as having left this phase is 0.61 J/m² lower in r²SCAN+rVV10. ZrO2's free Pbcn crystal isn't quite a minimum in r²SCAN+rVV10. Any faces with which it leaves its phase are passed over, so its faces needn't be those that it has at other thicknesses.", "r²SCAN+rVV10": -1.07}, {"member": "2 × (H2O taken up) on each face", "note": "A film that we count as having left this phase is 0.47 J/m² lower in r²SCAN+rVV10. ZrO2's free Pbcn crystal isn't quite a minimum in r²SCAN+rVV10. Any faces with which it leaves its phase are passed over, so its faces needn't be those that it has at other thicknesses.", "r²SCAN+rVV10": 0.29}]}]}